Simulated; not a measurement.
{"formula": "LiCuGa2S4", "space_group": "I-4", "property": "effective masses", "method": {"name": "r²SCAN without spin–orbit coupling or phonons, as the bare bands' conductivity masses, averaged over each edge's carriers at 300 K", "program": "The DFT code and BoltzTraP2 26.3.1", "known_error": "In our tests against HSE06 with spin–orbit coupling, r²SCAN's mean masses were 8% off for the electrons of 12 semiconductors and 13% off for the holes of nine, which were mostly too light."}, "notes": ["A carrier's mass is the harmonic mean over directions.", "The distance to the next band is the least at one k-point, among the states within 0.1 eV of the edge.", "The remaining notes are on the crystal's structure and ground state.", "r²SCAN puts Cu's and Ag's filled d levels too high, so such a compound's gap is typically 0.6 to 1.1 eV too narrow, and can close."], "values": {"electron_mass_mₑ": 0.27, "electron_density_of_states_mass_mₑ": 0.26, "effective_density_of_conduction_states_at_300_K_per_cm3": 3.3e+18, "conduction_bottom_at": "Γ", "distance_to_the_next_conduction_band_eV": 0.68, "hole_mass_mₑ": 1.6, "hole_masses_by_direction_mₑ": {"in the ab plane": 1.6, "along c": 1.7}, "hole_density_of_states_mass_mₑ": 2.1, "effective_density_of_valence_states_at_300_K_per_cm3": 7.6e+19, "valence_top_at": "Γ", "distance_to_the_next_valence_band_eV": 0.01}, "structure": {"cell": {"a": 5.41, "c": 10.468}, "sites": [["Li", "2a", 0, 0, 0], ["Cu", "2c", 0, 0.5, 0.25], ["Ga", "2b", 0, 0, 0.5], ["Ga", "2d", 0, 0.5, 0.75], ["S", "8g", 0.2407, 0.2436, 0.6278]], "relaxed_in": "r²SCAN", "starting_structure": "a calculated one, made by putting other elements into a structure from the Materials Project or the Crystallography Open Database and relaxing it with the learned potential PET-OMat"}, "ground_state": {"method": "r²SCAN", "program": "dft", "energy_above_hull_meV_per_atom": 4, "magnetic_order": "none"}, "run_times": {"this_property": ["r²SCAN single point with band energies, 2 runs (8 atoms, 75 k-points): 17 s (bands at 67 k-points) and 17 s (bands at 48 k-points) on 4 vCPUs (Intel Xeon).", "r²SCAN single point with band energies, 4 runs (8 atoms, 75 k-points): from 14 s (bands at 260 k-points) to 28 s (bands at 320 k-points) on 16 vCPUs (Intel Xeon), summing to 81 s.", "BoltzTraP2, band interpolation and Boltzmann transport (8 atoms, 4 bands, 630 irreducible k-points): 40 s on 4 vCPUs (AMD EPYC).", "Together these used 27 vCPU-minutes."]}}